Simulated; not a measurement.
{"formula": "Ti4ZnN2", "space_group": "Cmcm", "property": "orbital make-up of the electronic states", "method": {"name": "r²SCAN, with Löwdin's projections of the states", "program": "our DFT code", "known_error": "In our tests on 61 crystals, our DFT code and VASP agreed within 0.05 eV on a centre and 1 point on a share nine times in ten, but another choice of orbitals often changes a share by 10 to 60% of itself, and typically moves a centre by 0.1 eV, or by 0.3 for an early metal's d and 0.7 for a metal's p."}, "notes": ["Our DFT code projects the states on free atoms' orbitals, made orthogonal by Löwdin's method, and our own script averages over energy, so counts and shares are approximate.", "A shell's centre is the mean energy of the middle 80% of its filled states, over all its element's atoms, and its marks are the means around their 10% and 90% points. Its count includes its share of the bonds, so a formally empty shell has one too.", "What a shell has below the lowest energy that is counted, as in the 2s bands of N, O and F, is left out, so its count can be short.", "In our tests against measurement (in arXiv:1505.05245 and arXiv:2007.11150), r²SCAN put the d states of Zn and Cd 1.6 to 3.2 eV too high.", "Energies are from the Fermi level, and states are counted down to −12 eV, or −17 for Zn 3d. A shell may have gaps between its marks, so its centre is a mean and needn't be a level. Weight in a distant band can pull a mark far out, and the centre too.", "Densities of states are of both spins, and are converged to about 5%, except beside narrow peaks and in dips. Those at the Fermi level are averaged over about 0.1 eV, so beside a steep edge they take in its tail.", "The rest of the states lies in shells that aren't named, such as most elements' outer s, or in no orbital, as between the atoms. Most metals' empty p shells aren't projected on, so their neighbours' counts and shares take in part of that weight."], "values": {"filled_shells": {"Ti 3d": {"electrons_per_atom": 2.8, "centre_eV": -2.27, "lower_mark_eV": -5.7, "upper_mark_eV": -0.4}, "Zn 3d": {"electrons_per_atom": 9.9, "centre_eV": -7.47, "lower_mark_eV": -7.6, "upper_mark_eV": -7.3}, "N 2p": {"electrons_per_atom": 4.2, "centre_eV": -5.18, "lower_mark_eV": -6.4, "upper_mark_eV": -4.1}}, "states_at_the_fermi_level_per_eV_per_atom": 0.34, "mean_states_per_eV_per_atom_in_ranges_from_the_fermi_level": {"−1.5 to 0 eV": 0.61, "−0.3 to 0 eV": 0.39, "0 to 0.3 eV": 0.44, "0 to 1.5 eV": 0.59}, "shares_at_the_fermi_level_percent": {"Ti 3d": 88, "N 2p": 3, "Zn 3d": 1, "the rest": 8}, "states_at_the_fermi_level_per_eV_per_atom_of_its_element": {"Ti 3d": 0.53, "Zn 3d": 0.02, "N 2p": 0.031}}, "structure": {"cell": {"a": 3.081, "b": 10.35, "c": 10.769}, "sites": [["Ti", "4a", 0, 0, 0], ["Ti", "4c", 0, 0.4157, 0.25], ["Ti", "8f", 0, 0.2579, 0.6036], ["Zn", "4c", 0, 0.1111, 0.25], ["N", "8f", 0, 0.3663, 0.0603]], "relaxed_in": "r²SCAN", "starting_structure": "a calculated one from the Alexandria database"}, "ground_state": {"method": "r²SCAN", "program": "our DFT code", "energy_above_hull_meV_per_atom": 16, "magnetic_order": "none"}, "notes_on_the_results": {"notes": ["Within 1.5 eV of the Fermi level the density of states, per eV and atom and averaged over about 0.1 eV, is highest (0.89) at the upper end of that range. Within 1.5 eV of the Fermi level it is lowest (0.34) at the Fermi level."]}, "run_times": {"this_property": ["Our DFT code, r²SCAN single point with density of states (14 atoms, 576 k-points, 2,904-point k-mesh for the density of states): 40 s on 16 vCPUs (AMD EPYC)."]}}